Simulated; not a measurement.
{"material": "amorphous SiO₂/largely crystalline HfO₂ with an oxide layer of 75% Nd and 25% Mo", "family": "dipole layers between amorphous silica and largely crystalline hafnia", "design": {"dopant": "Nd", "codopant": "Mo", "share": 25}, "added_cations_1e14_per_cm2": {"Mo": 1.81, "Nd": 5.44}, "method": "Learned potentials made this structure. NEP89 quenched the two films, and PET-MAD relaxed them, and then, with every mass set to 25 u, melted the middle of the stack at 5000 K, held it at 3200 K for 4.5 ps, cooled it to 1400 K in 9 ps and then to 100 K, and relaxed it. r²SCAN in our DFT code at 500 eV (PAW, Γ point, dipole correction) then relaxed it for up to 12 steps, towards 0.12 eV/Å. Atoms tagged 0 stayed where the potentials put them, and those tagged 2 moved as one body. The undoped stacks' and crystalline oxides' values were calculated beforehand in our DFT code, with the same PAW files. A threshold shift is the vacuum step of a blank, which is the same stack with a layer of HfO₂, less this stack's. The learned potential is poor for open 4f shells, so it melted La in place of Nd, and only the DFT relaxation tells the two apart. There Nd is trivalent, with its 4f electrons held in the core, so their levels are left out of the gap.", "check_against_measurements": "This method missed its check: for six elements, differences between mean shifts were 0.32 V off, where 0.25 was allowed and predicting no change gives 0.44. That supports a large change's direction, and not its size. The other quantities are unchecked. No measured shift was compared for Mo. No measured shift was compared for Nd.", "limits": "There is no silicon channel, gate metal or fixed charge, and the layer was put at the interface by hand. The potentials have no explicit long-range electrostatics. PET-MAD's energies favour large dipoles more than r²SCAN's do, so it probably exaggerates differences between layers. The slab's free faces can set its gap. The melt's height is fixed by an assumed volume for each oxide, which the added thickness mostly repeats.", "note": "This is one small glass. Its step scatters from glass to glass by 0.6 to 1.2 V, depending on the layer, so only the mean of many is a prediction. A state's shares are as our DFT code divides it among the atoms, and another division would give other shares.", "caution": "Some of these results are doubtful; see the notes after them.", "zero_of_the_shifts": "The blank only adds HfO₂ to HfO₂, which should shift nothing, yet its vacuum step lies 0.26 ± 0.05 V from that of the stack with no layer, for an unknown cause. So the zero of these shifts is unsure by about that much, and those from the blank were mostly more negative than the measured ones.", "threshold_shift_of_all_cells_V": {"mean": -0.444, "standard_error": 0.076, "cells": 126, "mean_from_the_stack_with_no_layer": -0.181}, "r2SCAN": {"vacuum_step_hafnia_less_silica_eV": -0.602, "slab_gap_eV": 3.351, "highest_filled_state_shares": {"O": 0.95, "Si": 0.0, "Hf": 0.03, "Nd": 0.02, "Mo": 0.0}, "lowest_empty_state_shares": {"O": 0.42, "Si": 0.0, "Hf": 0.01, "Nd": 0.04, "Mo": 0.53}, "threshold_shift_V": -1.017, "largest_force_left_eV_per_angstrom": 0.086, "dopants": {"Mo": {"effective_coordination_number": 3.89, "oxygen_bond_angstrom": 1.786, "share_of_its_oxygens_on_Si": 0.0, "share_of_its_oxygens_on_Hf": 0.38}, "Nd": {"effective_coordination_number": 5.29, "oxygen_bond_angstrom": 2.377, "share_of_its_oxygens_on_Si": 0.29, "share_of_its_oxygens_on_Hf": 0.58}}, "Si_O_Si_bridges": 45, "oxygens_on_one_Si": 6, "O_O_bonds": 0}, "structure_from_the_learned_potentials": {"cell_angstrom": [10.5, 10.5, 30.0], "elements": "O O O O O O Si Si O Si Si O Si Si O O O Si O O O O O Si O Si O O O O O O Si O O Si Si Si O Si O O O O Si O O O Si O O Si Si Si O Si O O O Si O Si O O O Si O O O Si O O O Hf O Hf O O Hf O O O O O Hf Hf O O O O O O Hf O Hf O O O O Hf O O O O O O Hf Hf Hf Hf O O Hf O O O Hf Hf O O O Hf O O O Hf Hf Hf O Hf O O O Hf Hf O O Hf O O O O O Hf O Nd O O O Nd O Nd O O O O O Mo Nd Nd Nd O O O O O Mo", "tags": "01001011010111000000111110000110010111011001010100001110001000111111111121122112221212221211211211112221111212112222212221212222212112111211211111111111111111111111111", "positions_angstrom": [[6.141, 8.973, 7.469], [10.203, 3.962, 11.412], [9.391, 1.949, 9.228], [10.166, 5.298, 6.422], [0.714, 7.732, 10.112], [6.963, 2.756, 8.581], [8.322, 3.186, 9.342], [0.453, 9.908, 13.641], [1.742, 6.793, 5.65], [5.017, 8.967, 10.506], [8.683, 5.002, 7.029], [8.619, 0.169, 11.252], [8.849, 3.524, 12.15], [5.723, 8.081, 13.14], [5.403, 3.307, 6.623], [3.148, 7.397, 7.827], [1.824, 9.548, 8.152], [3.17, 6.574, 6.423], [3.683, 3.306, 8.601], [4.172, 9.455, 9.218], [5.995, 10.228, 10.855], [9.171, 2.448, 13.285], [9.047, 7.029, 11.709], [3.589, 3.666, 10.237], [5.549, 7.519, 10.01], [0.199, 6.823, 6.173], [8.494, 9.266, 6.745], [4.538, 7.1, 5.694], [6.724, 8.22, 5.173], [3.997, 2.565, 11.288], [1.687, 3.567, 13.088], [7.877, 6.436, 6.807], [0.592, 8.653, 8.739], [2.084, 4.252, 10.509], [10.077, 9.801, 9.222], [9.023, 0.405, 9.681], [0.161, 7.393, 11.616], [7.173, 10.357, 11.954], [7.638, 0.006, 8.983], [7.717, 6.124, 11.968], [5.087, 8.182, 14.598], [3.407, 5.007, 6.674], [8.854, 4.558, 8.602], [0.994, 6.075, 12.181], [5.357, 8.448, 6.112], [7.052, 1.004, 13.122], [4.016, 9.436, 6.454], [5.02, 2.638, 17.976], [8.147, 7.855, 5.963], [7.968, 3.675, 6.343], [6.979, 1.038, 6.635], [7.304, 10.127, 7.456], [1.769, 2.068, 13.902], [5.611, 5.91, 9.978], [8.675, 5.482, 15.348], [4.506, 4.257, 7.59], [0.11, 7.644, 7.575], [5.345, 5.358, 8.503], [7.048, 9.002, 12.832], [3.329, 9.028, 7.902], [9.567, 7.525, 5.195], [6.842, 2.643, 6.971], [7.895, 3.094, 10.914], [9.442, 10.414, 14.015], [4.541, 8.566, 12.053], [8.429, 1.201, 14.028], [4.523, 5.004, 10.798], [1.305, 9.374, 14.922], [7.114, 5.65, 10.532], [1.171, 4.481, 11.804], [0.404, 8.702, 12.544], [1.22, 0.752, 13.072], [10.373, 3.664, 24.825], [3.347, 9.254, 19.215], [10.426, 8.053, 21.02], [10.372, 10.354, 23.3], [5.122, 9.236, 23.012], [7.029, 5.313, 21.077], [5.072, 6.688, 20.57], [5.121, 6.514, 22.813], [5.122, 3.984, 23.003], [6.87, 3.665, 24.822], [1.345, 2.954, 19.568], [8.622, 9.239, 23.007], [5.136, 1.197, 20.701], [6.872, 5.103, 23.293], [10.374, 6.47, 24.765], [10.37, 1.221, 24.776], [0.971, 2.304, 15.283], [1.621, 9.234, 23.008], [10.371, 5.459, 21.141], [3.313, 5.352, 21.13], [1.621, 7.762, 24.396], [3.372, 0.045, 21.193], [3.246, 4.167, 19.317], [8.623, 3.989, 23.011], [8.736, 5.621, 19.008], [1.476, 8.136, 18.93], [5.754, 0.444, 16.432], [8.63, 6.905, 20.691], [5.129, 1.263, 22.816], [8.622, 6.516, 22.81], [3.369, 8.91, 24.827], [6.602, 2.533, 20.379], [4.799, 7.744, 18.704], [9.012, 3.188, 20.018], [7.096, 4.222, 19.3], [1.622, 2.515, 24.401], [10.453, 4.395, 19.278], [5.121, 7.763, 24.399], [10.43, 9.79, 17.392], [8.108, 4.794, 12.811], [10.374, 5.101, 23.293], [3.372, 6.468, 24.769], [1.626, 6.511, 22.811], [10.37, 8.911, 24.824], [3.372, 10.348, 23.298], [10.35, 9.501, 19.452], [6.871, 6.471, 24.768], [6.872, 8.912, 24.825], [8.623, 1.269, 22.816], [1.827, 1.402, 20.735], [1.624, 3.982, 23.007], [5.131, 5.046, 19.305], [3.373, 3.662, 24.824], [3.373, 5.1, 23.294], [8.621, 7.766, 24.395], [5.123, 2.517, 24.398], [3.374, 1.22, 24.768], [8.409, 1.423, 20.718], [1.618, 1.262, 22.818], [6.767, 7.793, 20.586], [4.964, 10.492, 19.132], [6.872, 10.354, 23.3], [1.236, 8.323, 16.813], [10.358, 0.448, 21.105], [3.612, 2.531, 20.522], [8.622, 2.516, 24.402], [1.699, 0.143, 19.257], [8.744, 0.377, 19.068], [6.876, 1.222, 24.776], [3.777, 4.985, 14.616], [3.013, 9.413, 17.155], [1.592, 6.846, 20.723], [1.661, 5.526, 19.193], [1.46, 4.832, 15.826], [3.15, 4.43, 17.337], [8.104, 1.51, 15.55], [7.636, 2.604, 17.811], [4.662, 6.053, 16.434], [8.835, 8.197, 19.113], [3.8, 10.073, 15.187], [10.295, 6.785, 16.947], [6.957, 5.191, 17.42], [3.361, 7.9, 20.798], [10.324, 3.923, 17.355], [7.524, 7.676, 16.61], [6.196, 2.164, 16.774], [9.895, 1.601, 17.039], [4.737, 3.577, 13.284], [6.847, 9.161, 18.546], [5.906, 3.218, 15.398], [6.879, 0.102, 21.19], [2.47, 6.894, 16.143], [3.345, 1.779, 14.194], [6.393, 6.622, 12.806], [8.482, 6.221, 16.861]]}, "structure_after_r2SCAN": {"cell_angstrom": [10.5, 10.5, 30.0], "elements": "O O O O O O Si Si O Si Si O Si Si O O O Si O O O O O Si O Si O O O O O O Si O O Si Si Si O Si O O O O Si O O O Si O O Si Si Si O Si O O O Si O Si O O O Si O O O Si O O O Hf O Hf O O Hf O O O O O Hf Hf O O O O O O Hf O Hf O O O O Hf O O O O O O Hf Hf Hf Hf O O Hf O O O Hf Hf O O O Hf O O O Hf Hf Hf O Hf O O O Hf Hf O O Hf O O O O O Hf O Nd O O O Nd O Nd O O O O O Mo Nd Nd Nd O O O O O Mo", "tags": "01001011010111000000111110000110010111011001010100001110001000111111111121122112221212221211211211112221111212112222212221212222212112111211211111111111111111111111111", "positions_angstrom": [[6.141, 8.973, 7.469], [10.282, 4.022, 11.322], [9.391, 1.949, 9.228], [10.166, 5.298, 6.422], [0.752, 7.741, 10.085], [6.963, 2.756, 8.581], [8.327, 3.188, 9.335], [0.583, 10.166, 13.455], [1.742, 6.793, 5.65], [5.034, 8.979, 10.497], [8.683, 5.002, 7.029], [8.637, 0.175, 11.236], [8.918, 3.629, 12.087], [5.733, 8.102, 13.113], [5.403, 3.307, 6.623], [3.148, 7.397, 7.827], [1.824, 9.548, 8.152], [3.17, 6.574, 6.423], [3.683, 3.306, 8.601], [4.172, 9.455, 9.218], [6.004, 10.249, 10.858], [9.204, 2.519, 13.181], [9.057, 7.212, 11.67], [3.573, 3.725, 10.216], [5.561, 7.539, 9.97], [0.199, 6.823, 6.173], [8.494, 9.266, 6.745], [4.538, 7.1, 5.694], [6.724, 8.22, 5.173], [3.872, 2.629, 11.287], [1.828, 3.817, 12.974], [7.877, 6.436, 6.807], [0.592, 8.653, 8.739], [2.139, 4.507, 10.406], [10.077, 9.801, 9.222], [9.028, 0.406, 9.674], [0.172, 7.542, 11.602], [7.203, 10.358, 11.949], [7.638, 0.006, 8.983], [7.776, 6.239, 11.966], [5.132, 8.327, 14.57], [3.407, 5.007, 6.674], [8.854, 4.558, 8.602], [0.966, 6.211, 12.186], [5.357, 8.448, 6.112], [7.113, 0.981, 13.132], [4.016, 9.436, 6.454], [5.267, 3.392, 17.371], [8.147, 7.855, 5.963], [7.968, 3.675, 6.343], [6.979, 1.038, 6.635], [7.304, 10.127, 7.456], [1.834, 2.302, 13.764], [5.671, 5.934, 9.969], [8.52, 6.671, 14.819], [4.506, 4.257, 7.59], [0.11, 7.644, 7.575], [5.345, 5.358, 8.503], [7.076, 8.982, 12.782], [3.329, 9.028, 7.902], [9.567, 7.525, 5.195], [6.842, 2.643, 6.971], [7.913, 3.183, 10.9], [9.553, 10.512, 13.906], [4.549, 8.566, 12.027], [8.521, 1.268, 13.959], [4.614, 4.999, 10.806], [1.56, 9.749, 14.673], [7.184, 5.738, 10.52], [1.207, 4.658, 11.702], [0.501, 8.895, 12.422], [1.218, 1.066, 12.858], [10.443, 4.444, 24.526], [3.427, 9.979, 18.955], [10.493, 8.807, 20.764], [10.441, 11.134, 23.0], [5.192, 10.016, 22.713], [7.042, 6.032, 20.715], [5.16, 7.402, 20.249], [5.191, 7.294, 22.514], [5.192, 4.764, 22.704], [6.94, 4.445, 24.523], [1.343, 3.773, 19.465], [8.691, 10.019, 22.708], [5.214, 1.924, 20.411], [6.942, 5.883, 22.994], [10.444, 7.25, 24.466], [10.439, 2.001, 24.477], [1.03, 2.642, 15.106], [1.691, 10.014, 22.709], [10.407, 6.216, 20.826], [3.399, 6.1, 20.853], [1.691, 8.542, 24.098], [3.439, 0.787, 20.905], [3.215, 4.899, 19.122], [8.692, 4.769, 22.712], [8.732, 6.35, 18.66], [1.55, 8.86, 18.707], [5.882, 0.917, 16.275], [8.686, 7.618, 20.386], [5.199, 2.043, 22.516], [8.692, 7.296, 22.511], [3.439, 9.69, 24.528], [6.653, 3.236, 19.933], [4.915, 8.474, 18.435], [9.04, 3.943, 19.65], [7.137, 4.927, 18.881], [1.692, 3.295, 24.102], [10.474, 5.178, 18.908], [5.191, 8.543, 24.1], [10.579, 10.428, 17.115], [8.277, 4.931, 12.773], [10.444, 5.881, 22.994], [3.442, 7.248, 24.47], [1.696, 7.291, 22.512], [10.44, 9.691, 24.525], [3.442, 11.128, 23.0], [10.423, 10.212, 19.171], [6.941, 7.251, 24.469], [6.942, 9.692, 24.526], [8.693, 2.049, 22.517], [1.883, 2.133, 20.438], [1.694, 4.762, 22.708], [5.146, 5.777, 18.897], [3.443, 4.442, 24.525], [3.443, 5.88, 22.995], [8.691, 8.546, 24.096], [5.193, 3.297, 24.099], [3.444, 2.0, 24.469], [8.491, 2.183, 20.398], [1.688, 2.042, 22.519], [6.83, 8.539, 20.333], [5.024, 11.234, 18.855], [6.942, 11.134, 23.001], [1.321, 8.884, 16.588], [10.427, 1.198, 20.807], [3.689, 3.229, 20.154], [8.692, 3.296, 24.103], [1.775, 0.908, 18.935], [8.832, 1.112, 18.763], [6.946, 2.002, 24.477], [3.841, 5.334, 14.538], [3.104, 9.972, 16.916], [1.642, 7.603, 20.445], [1.692, 6.299, 18.903], [1.654, 5.272, 15.51], [3.13, 4.915, 17.161], [8.274, 1.66, 15.475], [7.828, 3.327, 17.358], [4.649, 6.548, 16.362], [8.91, 8.927, 18.86], [4.084, 10.439, 15.043], [10.252, 7.458, 16.656], [7.017, 5.914, 16.963], [3.446, 8.627, 20.517], [10.518, 4.531, 17.042], [7.523, 8.591, 16.46], [6.448, 2.66, 16.346], [10.013, 2.23, 16.856], [4.67, 3.869, 13.168], [6.904, 9.905, 18.368], [6.275, 3.408, 14.75], [6.968, 0.866, 20.882], [2.481, 7.354, 16.01], [3.406, 1.998, 14.072], [6.38, 6.632, 12.768], [8.434, 7.095, 16.457]]}, "notes_on_the_results": {"known_limit": "Where our DFT code holds a lanthanide's 4f shell in the core, it uses pslibrary's PAW files with an added f projector. That projector was set by agreement with VASP, so a repeat in VASP isn't wholly independent. "}, "run_times": ["melt and quench of 2 cells with the learned potential PET-MAD, 64 runs (167 atoms): 3,159 to 6,174 s each on 4 vCPUs (AMD EPYC).", "r²SCAN relaxation in our DFT code, 128 runs (167 atoms): 173 to 892 s each on 16 vCPUs (AMD EPYC, Intel Xeon).", "HSE06 single point in our DFT code, 4 runs (167 atoms): 528 to 905 s each on 16 vCPUs (AMD EPYC)."]}